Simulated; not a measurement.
{"formula": "Cs2PtF6", "space_group": "Fm-3m", "property": "refractive index and optical absorption", "method": {"name": "r²SCAN by independent particles, moved to HSE06's gap, without excitons, local fields, phonons or spin–orbit coupling", "program": "dft", "known_error": "In our tests on 54 crystals with direct gaps over 1.2 eV, it missed the refractive index measured below the gap by 3% on average, while Abbe numbers were about a quarter too high, and absorption near the edge was often only half the measured."}, "notes": ["If p, d or f levels of Pt form a band edge, spin–orbit coupling mixes them, which can brighten a weak or forbidden transition, though not one that parity forbids.", "If this gap lies between the filled and the empty d levels of Pt, excitations within that shell can absorb light far below it.", "The onsets share the error of HSE06's gap. We have no test on such crystals, and in our tests on nine compounds of Pd, Pt or Ir without moments, none an oxide, fluoride or chloride, HSE06 missed the measured gap by 0.3 eV on average, either way.", "The remaining notes are on the crystal's structure and ground state.", "In our tests on compounds of Rh, Ir, Pd, Pt or Au with oxygen or a halogen, the gap in r²SCAN was typically 30 to 50% narrower than HSE06's, which may itself be too wide.", "With spin–orbit coupling a gap in r²SCAN is usually too narrow, so it needn't be nearer the real one than the gap without."], "caution": "Some of these results are doubtful; see the notes after them.", "structure": {"cell": {"a": 9.033}, "sites": [["Cs", "8c", 0.25, 0.25, 0.25], ["Pt", "4a", 0, 0, 0], ["F", "24e", 0.2157, 0, 0]], "relaxed_in": "r²SCAN", "starting_structure": "a calculated one from the Materials Project"}, "values": {"refractive_index_at_long_wavelengths": 1.55, "electronic_permittivity": 2.41, "refractive_index_at_589_nm": 1.57, "abbe_number": 59, "onset_of_direct_absorption_at_1_per_μm_eV": 7.32, "onset_above_band_gap_eV": 2.31, "onset_of_direct_absorption_at_10_per_μm_eV": 7.6, "direct_absorption_at_589_nm_per_μm": 0, "efficiency_of_an_ideal_solar_cell_0.5_μm_thick_by_direct_absorption_percent": 0.0}, "measured": ["Measured on Cs2PtF6 (P-3m1): refractive index 1.568 (powder, at 589 nm, in the basal plane, grain immersion in white light).", "Measured on Cs2PtF6 (P-3m1): refractive index 1.542 (single crystal, least principal value)."], "ground_state": {"method": "r²SCAN", "program": "dft", "energy_above_hull_meV_per_atom": 0, "magnetic_order": "none"}, "notes_on_the_results": {"notes": ["Every transition is moved up by 1.68 eV, which makes the least direct gap 5.04 eV, as in HSE06. The band gap in HSE06 is 5.01 eV, and without phonons nothing is absorbed between the two.", "The transition across r²SCAN's least direct gap, at X, is forbidden or nearly so: its Kane energy 2|p|²/m is under 0.01 eV. No transition at that point up to 3.0 eV higher has a mean Kane energy of 1 eV.", "Direct absorption that is under 1 per μm, but can still matter in a thick piece, begins at the least direct gap of 5.04 eV.", "Up to 12 eV, the mean ε₂, smoothed, has peaks of 3.7 at 7.8 eV and 11 at 8.8 eV.", "Spin–orbit coupling, which is left out, narrows the least direct gap by 0.29 eV, and may move the onsets by as much."]}, "run_times": {"this_property": ["HSE06 single point with band energies (9 atoms, 3×3×3 k-mesh, bands at 3 k-points): 12 s on 16 vCPUs (AMD EPYC).", "r²SCAN single point with independent-particle optics, 2 runs (9 atoms, 5×5×5 k-mesh): 7 s (1 k-point for the optics, 23 empty bands) and 1.7 min (41 empty bands) on 4 vCPUs (AMD EPYC).", "Together these used 11 vCPU-minutes."]}}